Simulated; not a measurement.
{"material": "Dy on BP(001)", "family": "semiconductors under one contact", "design": {"semiconductor": "BP", "face": "(001)", "contact": "Dy"}, "name": "Dy on BP(001)", "semiconductor": "BP", "semiconductor_face": "(001)", "contact": "Dy", "contact_structure": "hcp", "contact_space_group": "P6_3/mmc", "spin": "none, so any magnetic order is left out", "terminating_element": null, "segregated_element": null, "method": "Periodic cells of alternating semiconductor and contact, each with two interfaces and its own orientation of the contact, which takes the strain. The learned potential PET-MAD chose each cell's endings and arrangement. Our DFT code then relaxed all but the semiconductor's middle in r²SCAN (PAW, 480 eV). A barrier joins r²SCAN's Fermi level to the bulk's HSE06 band edges through the electrostatic potential in that middle, with spin–orbit coupling in the valence edge. It and the interface energy are means of the cell's two interfaces. The interface energy is against the bulk semiconductor and the strained contact, whose strain energy is the learned potential's, at the chemical potentials given, which are in the middle of any range that is left free, and against the pure element for any added atoms. That with no reservoir has each cell at the potentials that favour it least, of those that the two crystals allow. A relaxation has settled once its forces are under 0.12 eV/Å and the next step promises under 0.03 eV, or once they are under 0.35 eV/Å and two steps have gained under 0.03 eV.", "check_against_measurements": {"summary": "The calculated electron barriers were compared with 84 published values, for cleanly laid metals and a few silicides on 16 semiconductors, and their difference between two semiconductors under one contact was 0.42 eV off (root mean square), or 0.38 eV without two partly finished cases. Diamond, SiC, GaN and ZnO were then set aside, as their barriers had been 0.6 to 1.2 eV off in separate checks of changing the contact, and on the other eleven it was 0.30 eV off, against 0.58 eV for predicting none, with barriers that were 0.16 eV too low on average, and nearly 0.4 eV on ZnS, ZnTe and CdTe. The difference between two contacts on one III–V crystal was worse than predicting none, and so was that between two nitrides or other such compounds on Si or Ge. On Ge, counting a later comparison, six of the seven contacts that were calculated under 0.35 eV measure 0.49 to 0.60. The ordered alloys, InAs, GaSb, AlSb, AlP, BP, BAs, BeTe, CdSe, the polar faces of CdS, compound contacts on any of these but Si and Ge, hole barriers, interface energies and the effect of changing the face are unchecked.", "properties": {"electron barrier": {"bar": "missed, with an error in a change of 0.42 eV, against a bar of 0.40 and 1.50 for predicting no change, once two partly finished cases are counted", "least_change_taken_as_resolved": "0.45 eV"}}, "failed": {"a barrier's change between two contacts on one III–V crystal": "an error in a change of 0.22 eV, against a bar of 0.40 and 0.17 for predicting no change", "a barrier's change between two nitrides or other such compounds on Si or Ge": "an error in a change of 0.36 eV, against a bar of 0.40 and 0.26 for predicting no change"}}, "known_limit": "Where our DFT code holds a lanthanide's 4f shell in the core, it uses pslibrary's PAW files with an added f projector. That projector was set by agreement with VASP, so a repeat in VASP isn't wholly independent.", "notes": ["the 4f electrons of Dy are held in the core, as for a trivalent atom", "every interface is clean and at 0 K; the search lets the outer 3 to 4 Å of each crystal mix, which for a reactive metal can take up most or all of the contact, as that may be only 11 Å thick", "the search is short and can miss the lowest arrangement, and the barriers have no image lowering or band bending", "the k-mesh is shifted to leave out the zone's centre, so states at a band's very edge aren't sampled; a negative barrier means that the Fermi level lies in the band, and its size is rough", "VASP supplied the band edges' small steps from the k-mesh to the true extrema, and the spin–orbit shift", "the learned potential was given Y in place of Dy"], "caution": "Some of these results are doubtful; see the notes after them.", "electron_barrier_eV": 0.55, "hole_barrier_eV": 1.4, "hse06_band_gap_eV": 1.95, "interface_energy_J_per_m2": -1.16, "interface_energy_with_no_reservoir_J_per_m2": -0.59, "values_are": "means over the cells", "cells_without_a_result": 0, "barrier_standard_error_eV": 0.14, "barrier_standard_error_is": "from the difference between a cell's two interfaces", "chemical_potentials_against_the_elements_eV": {"B": -0.48, "P": -0.48, "Dy": 0.0}, "cells": [{"contact_face": "(10-10)", "contact_strains_percent": [6.7, -5.2], "area_angstrom2": 61.6, "formula": "B54Dy28P63", "electron_barrier_eV": 0.55, "hole_barrier_eV": 1.4, "interface_energy_J_per_m2": -1.16, "rough_electron_barriers_at_the_semiconductors_upper_and_lower_faces_from_the_field_in_its_middle_eV": [0.69, 0.41], "k_mesh": [4, 4, 1], "largest_force_eV_per_angstrom": 0.157, "relaxation_settled": true, "thickest_mixed_layer_angstrom": 2.4, "contact_atoms": 28, "contact_atoms_over_3.6_angstrom_from_the_semiconductors": 8, "structure_from_the_learned_potential": {"lattice_angstrom": [[6.409, 0.0, 0.0], [0.0, 9.614, 0.0], [-0.5, -1.353, 36.93]], "species": ["Dy", "Dy", "Dy", "P", "P", "Dy", "Dy", "Dy", "Dy", "Dy", "P", "P", "P", "P", "P", "P", "B", "B", "B", "B", "B", "B", "P", "P", "P", "P", "P", "P", "B", "B", "B", "B", "B", "B", "P", "P", "P", "P", "P", "P", "B", "B", "B", "B", "B", "B", "P", "P", "P", "P", "P", "P", "B", "B", "B", "B", "B", "B", "P", "P", "P", "P", "P", "P", "B", "B", "B", "B", "B", "B", "P", "P", "P", "P", "P", "P", "B", "B", "B", "B", "B", "B", "P", "P", "P", "P", "P", "P", "B", "B", "B", "B", "B", "B", "P", "P", "P", "P", "P", "P", "B", "B", "B", "B", "B", "B", "P", "P", "P", "P", "P", "P", "B", "B", "B", "B", "B", "B", "P", "P", "P", "P", "P", "P", "Dy", "Dy", "Dy", "Dy", "Dy", "P", "Dy", "Dy", "Dy", "Dy", "Dy", "Dy", "Dy", "Dy", "Dy", "Dy", "Dy", "Dy", "Dy", "Dy", "Dy"], "cartesian_positions_angstrom": [[3.512, -0.227, -15.372], [5.256, 6.145, -14.875], [1.049, 2.998, -14.566], [5.505, 1.054, -13.869], [3.383, 7.627, -13.379], [0.712, 8.259, -12.922], [3.166, 5.244, -12.071], [3.311, 1.093, -12.01], [6.383, 5.081, -11.512], [0.032, 1.399, -11.285], [1.724, 3.254, -10.359], [4.69, 3.245, -10.371], [1.597, 6.85, -10.192], [4.801, 9.118, -10.176], [4.781, 6.842, -10.167], [1.638, 9.144, -10.177], [0.008, 3.231, -9.214], [3.21, 3.226, -9.079], [6.4, 6.488, -9.045], [6.415, 9.512, -9.045], [3.226, 9.509, -9.031], [3.202, 6.504, -9.029], [6.416, 1.598, -8.027], [0.002, 4.816, -8.007], [3.209, 1.581, -7.992], [3.203, 4.838, -7.973], [6.41, 8.006, -7.814], [3.206, 8.009, -7.798], [4.81, 1.595, -6.854], [1.609, 1.595, -6.852], [4.807, 4.82, -6.841], [1.603, 4.817, -6.838], [4.811, 8.011, -6.718], [1.6, 8.012, -6.719], [1.603, 3.203, -5.704], [1.597, 6.39, -5.647], [1.598, 0.024, -5.652], [4.81, 3.204, -5.706], [4.817, 6.389, -5.644], [4.813, 0.024, -5.651], [3.205, 0.014, -4.528], [3.207, 3.204, -4.556], [3.205, 6.397, -4.525], [6.411, 0.013, -4.522], [6.41, 3.204, -4.555], [6.412, 6.399, -4.517], [3.205, 1.602, -3.399], [3.205, 4.807, -3.399], [3.205, 8.012, -3.399], [6.409, 1.602, -3.399], [6.409, 4.807, -3.399], [6.409, 8.012, -3.399], [4.807, 8.012, -2.266], [4.807, 1.602, -2.266], [4.807, 4.807, -2.266], [1.602, 8.012, -2.266], [1.602, 1.602, -2.266], [1.602, 4.807, -2.266], [4.807, 9.614, -1.133], [4.807, 3.205, -1.133], [4.807, 6.409, -1.133], [1.602, 9.614, -1.133], [1.602, 3.205, -1.133], [1.602, 6.409, -1.133], [0.0, 6.409, 0.0], [0.0, 0.0, 0.0], [0.0, 3.205, 0.0], [3.205, 6.409, 0.0], [3.205, 0.0, 0.0], [3.205, 3.205, 0.0], [0.0, 8.012, 1.133], [0.0, 1.602, 1.133], [0.0, 4.807, 1.133], [3.205, 8.012, 1.133], [3.205, 1.602, 1.133], [3.205, 4.807, 1.133], [1.602, 4.807, 2.266], [1.602, 8.012, 2.266], [1.602, 1.602, 2.266], [4.807, 4.807, 2.266], [4.807, 8.012, 2.266], [4.807, 1.602, 2.266], [1.602, 6.409, 3.399], [1.602, 0.0, 3.399], [1.602, 3.205, 3.399], [4.807, 6.409, 3.399], [4.807, 0.0, 3.399], [4.807, 3.205, 3.399], [3.197, 3.206, 4.534], [3.198, 6.407, 4.534], [3.198, 0.001, 4.533], [0.007, 3.204, 4.535], [0.006, 6.407, 4.534], [0.007, 0.001, 4.533], [3.191, 4.807, 5.673], [3.195, 8.009, 5.662], [3.191, 1.604, 5.667], [0.01, 4.807, 5.672], [0.01, 8.009, 5.666], [0.012, 1.602, 5.67], [4.805, 8.01, 6.771], [4.805, 4.8, 6.779], [4.804, 1.609, 6.773], [1.604, 8.012, 6.826], [1.599, 4.808, 6.844], [1.603, 1.6, 6.844], [4.805, 6.406, 7.88], [4.806, 9.62, 7.874], [4.806, 3.2, 7.896], [1.597, 6.428, 7.991], [1.599, 9.593, 7.989], [1.599, 3.207, 7.985], [3.254, 6.422, 9.085], [6.353, 6.419, 9.09], [3.252, -0.015, 9.077], [6.356, -0.008, 9.085], [3.235, 3.204, 9.093], [6.374, 3.201, 9.095], [3.583, 8.017, 10.242], [3.454, 4.816, 10.221], [6.018, 8.017, 10.243], [6.16, 4.806, 10.218], [6.17, 1.596, 10.234], [3.438, 1.581, 10.22], [1.585, 9.566, 11.53], [1.586, 6.443, 11.46], [1.664, 3.202, 11.61], [4.79, 5.167, 12.682], [4.772, 1.225, 12.665], [3.367, 3.204, 13.934], [-0.17, 8.041, 14.604], [1.53, 1.399, 15.045], [3.061, 8.012, 15.182], [4.709, 5.09, 16.024], [1.43, 4.906, 14.844], [4.794, 1.811, 15.903], [5.018, -0.49, 17.948], [0.958, 6.546, 17.875], [2.584, 3.348, 18.076], [-0.564, 2.993, 19.015], [1.838, 0.22, 18.536], [4.05, 6.163, 19.007], [3.697, 1.672, 21.35], [-0.173, 8.123, 20.788], [1.564, 4.886, 21.26]]}, "structure_relaxed_in_r2scan": {"lattice_angstrom": [[6.409, 0.0, 0.0], [0.0, 9.614, 0.0], [-0.318, -1.125, 36.497]], "species": ["Dy", "Dy", "Dy", "P", "P", "Dy", "Dy", "Dy", "Dy", "Dy", "P", "P", "P", "P", "P", "P", "B", "B", "B", "B", "B", "B", "P", "P", "P", "P", "P", "P", "B", "B", "B", "B", "B", "B", "P", "P", "P", "P", "P", "P", "B", "B", "B", "B", "B", "B", "P", "P", "P", "P", "P", "P", "B", "B", "B", "B", "B", "B", "P", "P", "P", "P", "P", "P", "B", "B", "B", "B", "B", "B", "P", "P", "P", "P", "P", "P", "B", "B", "B", "B", "B", "B", "P", "P", "P", "P", "P", "P", "B", "B", "B", "B", "B", "B", "P", "P", "P", "P", "P", "P", "B", "B", "B", "B", "B", "B", "P", "P", "P", "P", "P", "P", "B", "B", "B", "B", "B", "B", "P", "P", "P", "P", "P", "P", "Dy", "Dy", "Dy", "Dy", "Dy", "P", "Dy", "Dy", "Dy", "Dy", "Dy", "Dy", "Dy", "Dy", "Dy", "Dy", "Dy", "Dy", "Dy", "Dy", "Dy"], "cartesian_positions_angstrom": [[3.057, -0.132, -15.254], [4.981, 6.244, -14.853], [0.9, 2.904, -14.668], [5.252, 1.049, -13.891], [3.136, 7.669, -13.186], [0.34, 8.215, -12.78], [3.163, 5.228, -11.956], [3.249, 1.072, -11.941], [6.392, 5.034, -11.647], [0.022, 1.464, -11.485], [1.685, 3.226, -10.322], [4.73, 3.244, -10.34], [1.555, 6.825, -10.196], [4.852, 9.156, -10.195], [4.832, 6.819, -10.194], [1.597, 9.168, -10.16], [0.003, 3.211, -9.179], [3.207, 3.223, -9.109], [6.401, 6.48, -9.028], [6.417, 9.526, -9.028], [3.222, 9.519, -9.077], [3.199, 6.511, -9.092], [6.413, 1.597, -8.0], [-0.001, 4.814, -7.994], [3.213, 1.583, -8.006], [3.205, 4.842, -7.998], [6.412, 8.005, -7.823], [3.209, 8.01, -7.852], [4.808, 1.592, -6.847], [1.61, 1.592, -6.85], [4.805, 4.821, -6.842], [1.605, 4.817, -6.843], [4.806, 8.01, -6.736], [1.61, 8.011, -6.738], [1.608, 3.204, -5.707], [1.604, 6.391, -5.655], [1.604, 0.018, -5.658], [4.805, 3.204, -5.707], [4.81, 6.392, -5.654], [4.808, 0.018, -5.657], [3.206, 0.012, -4.527], [3.206, 3.204, -4.553], [3.207, 6.398, -4.526], [6.411, 0.009, -4.527], [6.41, 3.205, -4.557], [6.411, 6.401, -4.525], [3.205, 1.602, -3.399], [3.205, 4.807, -3.399], [3.205, 8.012, -3.399], [6.409, 1.602, -3.399], [6.409, 4.807, -3.399], [6.409, 8.012, -3.399], [4.807, 8.012, -2.266], [4.807, 1.602, -2.266], [4.807, 4.807, -2.266], [1.602, 8.012, -2.266], [1.602, 1.602, -2.266], [1.602, 4.807, -2.266], [4.807, 9.614, -1.133], [4.807, 3.205, -1.133], [4.807, 6.409, -1.133], [1.602, 9.614, -1.133], [1.602, 3.205, -1.133], [1.602, 6.409, -1.133], [0.0, 6.409, 0.0], [0.0, 0.0, 0.0], [0.0, 3.205, 0.0], [3.205, 6.409, 0.0], [3.205, 0.0, 0.0], [3.205, 3.205, 0.0], [0.0, 8.012, 1.133], [0.0, 1.602, 1.133], [0.0, 4.807, 1.133], [3.205, 8.012, 1.133], [3.205, 1.602, 1.133], [3.205, 4.807, 1.133], [1.602, 4.807, 2.266], [1.602, 8.012, 2.266], [1.602, 1.602, 2.266], [4.807, 4.807, 2.266], [4.807, 8.012, 2.266], [4.807, 1.602, 2.266], [1.602, 6.409, 3.399], [1.602, 0.0, 3.399], [1.602, 3.205, 3.399], [4.807, 6.409, 3.399], [4.807, 0.0, 3.399], [4.807, 3.205, 3.399], [3.197, 3.201, 4.539], [3.202, 6.407, 4.537], [3.202, -0.003, 4.537], [0.008, 3.202, 4.538], [0.003, 6.406, 4.535], [0.003, -0.002, 4.535], [3.199, 4.806, 5.675], [3.201, 8.008, 5.673], [3.197, 1.597, 5.675], [0.008, 4.806, 5.673], [0.002, 8.009, 5.671], [0.006, 1.597, 5.674], [4.808, 8.006, 6.802], [4.811, 4.795, 6.792], [4.807, 1.602, 6.792], [1.599, 8.005, 6.818], [1.603, 4.807, 6.831], [1.602, 1.588, 6.833], [4.808, 6.388, 7.918], [4.804, 9.623, 7.917], [4.811, 3.198, 7.926], [1.597, 6.424, 7.974], [1.596, 9.583, 7.977], [1.607, 3.199, 7.957], [3.238, 6.397, 9.076], [6.369, 6.401, 9.095], [3.235, -0.015, 9.082], [6.365, -0.002, 9.093], [3.228, 3.194, 9.077], [6.401, 3.197, 9.077], [3.538, 7.991, 10.226], [3.326, 4.793, 10.212], [6.076, 8.013, 10.254], [6.292, 4.781, 10.222], [6.315, 1.611, 10.22], [3.338, 1.593, 10.21], [1.625, 9.542, 11.515], [1.602, 6.456, 11.469], [1.642, 3.184, 11.679], [4.783, 5.268, 12.502], [4.791, 1.27, 12.502], [3.481, 3.276, 13.825], [-0.288, 8.208, 14.516], [2.042, 1.228, 14.98], [2.925, 7.784, 14.934], [4.74, 5.232, 15.789], [1.429, 4.834, 14.863], [5.38, 2.088, 15.653], [4.376, -0.11, 17.783], [0.676, 6.934, 17.594], [2.746, 3.347, 17.855], [-0.427, 3.703, 18.684], [1.185, 0.559, 18.444], [3.661, 6.39, 18.623], [3.8, 1.924, 20.903], [-0.449, 8.101, 20.444], [1.511, 5.099, 21.136]]}}], "notes_on_the_results": {"notes": ["in cell 1 the two interfaces together are rich in the semiconductor's anions, as the search could choose among a face's endings and add atoms; a real contact with fewer to draw on could have another barrier", "in its cell the two crystals have mixed, so the interface isn't abrupt: the barrier there is that of the mixed layer found, and not of the contact's own crystal and face, and the interface energy includes the heat of that reaction, as far as this thin cell and short search let it go", "the search could add or remove atoms at the chemical potentials given, as if from a reservoir, and the interface energy includes what that gained; had the two crystals been their only source, with pure elements left over, the same cells would give −0.59 J/m², or less if those elements reacted in turn"]}, "run_times": ["structure search with the learned potential PET-MAD, 3 runs (144 to 170 atoms): 490 to 829 s each on 16 vCPUs (AMD EPYC, Intel Xeon).", "r²SCAN relaxation in our DFT code (145 atoms): 439 s on 16 vCPUs (AMD EPYC).", "r²SCAN single point in our DFT code (145 atoms): 345 s on 16 vCPUs (AMD EPYC)."]}